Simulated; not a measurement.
{"title": "Ge₂H₅* → GeH* + GeH₄(g), at the two atoms of one dimer (Ge–Ge₂H₅ and Ge–H) on otherwise H-covered Si(001)-2×1", "sort": "elimination from an adsorbed fragment", "process": "epitaxy on Si from the vapour, or its doping, pretreatment or contamination", "equation": "Ge₂H₅* → GeH* + GeH₄(g)", "surface": "H-covered Si(001)-2×1: rows of dimers, eight to a cell. Each dangling bond bears H, except at the reacting site. The site is the two atoms of one dimer (Ge and Ge), of which the first bears Ge₂H₅ and the second H. In the equation, * marks a group on the surface.", "series": [{"series": "elimination from an adsorbed fragment, as the reaction changes (crystal: Si; face: (001)-2×1; cover of the other sites: H; site: the two atoms of one dimer; site's atoms: Ge and Ge)", "what_changes": "the reaction", "here": "Ge₂H₅* → GeH* + GeH₄(g), at the two atoms of one dimer (Ge–Ge₂H₅ and Ge–H)"}, {"series": "elimination from an adsorbed fragment, as the site's atoms change (reaction: Ge₂H₅* → GeH* + GeH₄(g); crystal: Si; face: (001)-2×1; cover of the other sites: H; site: the two atoms of one dimer)", "what_changes": "the site's atoms", "here": "at the two atoms of one dimer (Ge–Ge₂H₅ and Ge–H)"}, {"series": "elimination from an adsorbed fragment, as the face changes (reaction: Ge₂H₅* → GeH* + GeH₄(g); crystal: Si; cover of the other sites: H; site's atoms: Ge and Ge)", "what_changes": "the face", "here": "(001)-2×1, at the two atoms of one dimer (Ge–Ge₂H₅ and Ge–H)"}], "method": {"slab": "The slab has 7 atomic layers, and was built at the bulk's r²SCAN+rVV10 lattice constants. Its lowest two layers are held, as is the underside's ending of H. The top's reconstruction and cover were chosen, and weren't tested against others. For this record DFT relaxed all but the 64 held atoms of the slab's 166 (Ge₄Si₁₁₀H₅₂), in a periodic cell of 15.37 by 15.37 Å at 90° (2.36 nm²) that is 27.5 Å high.", "dft": "Plane-wave PAW DFT in our DFT code, with a cutoff of 510 eV (around which the plane waves fade out), the single k-point (0.25, 0.25), Gaussian smearing of 0.02 eV and a dipole correction. Each gas is one molecule in a box, at the same cutoff. Structures were converged on r²SCAN+rVV10's own forces, to 0.03 eV/Å unless a doubt says otherwise, by our optimiser, in which a learned potential only chooses the next point. Each energy is then a single point with a search for lower electronic states, magnetic ones included. The values in HSE06-D3(BJ), rev-vdW-DF2, RPBE and ωB97M-V are such single points on r²SCAN+rVV10's structures, and not those methods' own minima or saddles. RPBE has no dispersion term, so can put a state that dispersion binds, as it does a large adsorbed molecule, far too high.", "search": "Paths were searched with the potential PET-MAD (PET-MAD-S 1.6, learned from r²SCAN without spin), with D3(BJ) added. From 1 choice of reacting atoms it relaxed 112 poses with the bonds half made, tried to climb from 21 of them to saddles, and drove the bonds from 10 other starts, and found 29 paths, repeats included. 6 of the lowest paths were then tried in DFT. The record gives one that runs downhill from the gas if there is one, and otherwise the lowest, preferring those without side reactions. Each saddle has a negative curvature in DFT, and was followed down on both sides. A lower path, or another reaction altogether, may exist.", "clusters": "A value “on a cluster” is the slab's in ωB97M-V, plus the named method's less ωB97M-V's on H16Ge3Si4, which is cut from each structure around the reacting atoms, with H on its 10 cut bonds. A gas is its own cluster. Those runs are our DFT code's, all-electron and scalar-relativistic, with the functionals in x2c-TZVPPall with added diffuse functions, and with no counterpoise correction. CCSD(T) is on restricted Hartree–Fock orbitals, with a frozen core and frozen natural orbitals, in x2c-TZVPPall, and MP2 adds the step to x2c-QZVPPall with diffuse functions, without extrapolating. Whatever the cluster leaves out, such as most of a molecule's binding by dispersion, stays the hybrid's. As a test of the cut, the change from r²SCAN+rVV10 to ωB97M-V in the barrier differs by 0.01 eV between cluster and slab, or 1% of that value.", "zero_point_terms": "They are harmonic, from the vibrations of 8 atoms at and around the reacting bonds, with all the others held. Each is for r²SCAN+rVV10's own states, and needn't suit a method whose value is between others. ", "warnings": "The optimiser's points go through the program's interface for dynamics, which can warn of a trajectory's energy whenever the search jumps to an unrelated structure. A real change of electronic state at a given structure shows against its single point, and is then listed as a doubt."}, "known_errors": ["This sort of step hasn't been checked against measurements. Where 17 of our saddles' energies from the gas were set against experiments, mostly for small molecules on silicon and metals, r²SCAN+rVV10 was off by 0.38 eV on average (70% of their mean size), and too low in 16. On the same structures the error was 0.30 eV (55%) in rev-vdW-DF2, 0.28 eV (51%) in RPBE.", "In 94 random steps of this kind, a second search with two to four times the tries found a path more than 0.1 eV lower, or one with no barrier, in 6, where barriers averaged 1.0 eV. Six slower ones hadn't ended, and neither search can find a mechanism that wasn't among its routes.", "On our structures, mostly of non-metals, VASP's single points repeated 133 of r²SCAN+rVV10's barriers to 0.008 eV on average (1% of their mean size), and 159 reaction energies to 0.012 eV (1%). A finer k-mesh moved such values by under 0.01 eV on average (under 1%), and by 0.17 eV at most.", "Energies are electronic ones, extrapolated to no smearing, with no zero-point, thermal or entropy terms and no spin–orbit coupling. They hold for this slab and coverage, and the slab's size wasn't varied for this case."], "reacting_bonds": {"site_and_mechanism": "the group's GeH₃ leaves with one of its own H atoms", "bonds_to_form": ["Ge161–H165"], "bonds_to_break": ["Ge160–Ge161", "Ge160–H165"]}, "outcome": "One saddle was found on the path. The path's largest rise is from the path's start to the products apart.", "values": [{"quantity": "barrier", "definition": "The energy of the saddle less that of the path's start. In RPBE, another of the path's saddles or minima gives a larger value, which is the one given.", "eV": {"r²SCAN+rVV10": 1.5, "CCSD(T) on a cluster": 1.64, "HSE06-D3(BJ)": 1.54, "rev-vdW-DF2": 1.36, "RPBE": 1.55, "ωB97M-V": 1.61}, "agreement": "The slab's 4 methods with dispersion span 0.25 eV, or 17% of r²SCAN+rVV10's value.", "zero_point_term_to_add_eV": {"r²SCAN+rVV10": -0.06}}, {"quantity": "reverse barrier", "definition": "The energy of the saddle less that of intermediate 1.", "eV": {"r²SCAN+rVV10": 0.11, "CCSD(T) on a cluster": 0.22, "HSE06-D3(BJ)": 0.18, "rev-vdW-DF2": 0.18, "RPBE": 0.19, "ωB97M-V": 0.26}, "agreement": "The slab's 4 methods with dispersion span 0.15 eV, or 136% of r²SCAN+rVV10's value.", "zero_point_term_to_add_eV": {"r²SCAN+rVV10": -0.03}}, {"quantity": "largest rise", "definition": "Each method's own largest rise from one state to a later one, between the reactants and the products, among the states that it calculated. In r²SCAN+rVV10 it's from the path's start to the products apart.", "eV": {"r²SCAN+rVV10": 1.66, "CCSD(T) on a cluster": 1.74, "HSE06-D3(BJ)": 1.74, "rev-vdW-DF2": 1.41, "RPBE": 1.55, "ωB97M-V": 1.71}, "agreement": "The slab's 4 methods with dispersion span 0.33 eV, or 20% of r²SCAN+rVV10's value.", "zero_point_term_to_add_eV": {"r²SCAN+rVV10": -0.07}}, {"quantity": "reaction energy", "definition": "The energy of the products apart less that of the surface before the step. It's negative where the step releases energy. The surface after was relaxed from this path's end, and may not be in its lowest form.", "eV": {"r²SCAN+rVV10": 1.63, "CCSD(T) on a cluster": 1.68, "HSE06-D3(BJ)": 1.67, "rev-vdW-DF2": 1.38, "RPBE": 1.26, "ωB97M-V": 1.64}, "agreement": "The slab's 4 methods with dispersion agree on the sign, and span 0.29 eV, or 18% of r²SCAN+rVV10's value. RPBE, without dispersion, has the same sign as r²SCAN+rVV10.", "zero_point_term_to_add_eV": {"r²SCAN+rVV10": -0.06}}, {"quantity": "reaction energy before anything leaves", "definition": "The energy of the path's end less that of the surface before the step.", "eV": {"r²SCAN+rVV10": 1.42, "CCSD(T) on a cluster": 1.39, "HSE06-D3(BJ)": 1.34, "rev-vdW-DF2": 1.17, "RPBE": 1.45, "ωB97M-V": 1.34}, "agreement": "The slab's 4 methods with dispersion agree on the sign, and span 0.25 eV, or 18% of r²SCAN+rVV10's value. RPBE, without dispersion, has the same sign as r²SCAN+rVV10.", "zero_point_term_to_add_eV": {"r²SCAN+rVV10": -0.04}}, {"quantity": "desorption energy of what leaves", "definition": "The energy of the products apart less that of the path's end. It includes the surface's relaxation afterwards, and no barrier to it was searched for.", "eV": {"r²SCAN+rVV10": 0.22, "CCSD(T) on a cluster": 0.29, "HSE06-D3(BJ)": 0.33, "rev-vdW-DF2": 0.21, "RPBE": -0.19, "ωB97M-V": 0.3}, "agreement": "The slab's 4 methods with dispersion agree on the sign, and span 0.12 eV, or 55% of r²SCAN+rVV10's value. RPBE, without dispersion, has the opposite sign to r²SCAN+rVV10.", "zero_point_term_to_add_eV": {"r²SCAN+rVV10": -0.02}}], "rate_constants": {"about": "log₁₀ of rates in s⁻¹ over one saddle at one site, by harmonic transition-state theory. Each takes its method's energies, and r²SCAN+rVV10's quantum vibrations of the atoms that the zero-point terms cover, with those under 50 cm⁻¹ raised to that. The spread is that of the methods with dispersion. It isn't the whole error, since tunnelling, other paths, anharmonic motion and the other atoms' entropy are left out. None is given where a barrier is too low for the theory, or from a molecule that the method binds by under 3kT. They haven't been checked against measurements, and aren't rates of growth or etching.", "tables": [{"of": "From the path's start over the saddle. In RPBE another saddle or minimum gives a larger rise, so there the step is probably slower. The products lie above this saddle, so the whole step can be far slower.", "rates": [{"celsius": 400, "log10_per_second": {"r²SCAN+rVV10": 2.1, "CCSD(T) on a cluster": 1.1, "HSE06-D3(BJ)": 1.8, "rev-vdW-DF2": 3.2, "RPBE": 2.9, "ωB97M-V": 1.3}, "spread_in_decades": 2.1}, {"celsius": 600, "log10_per_second": {"r²SCAN+rVV10": 4.6, "CCSD(T) on a cluster": 3.8, "HSE06-D3(BJ)": 4.4, "rev-vdW-DF2": 5.5, "RPBE": 5.2, "ωB97M-V": 4.0}, "spread_in_decades": 1.7}, {"celsius": 800, "log10_per_second": {"r²SCAN+rVV10": 6.2, "CCSD(T) on a cluster": 5.6, "HSE06-D3(BJ)": 6.0, "rev-vdW-DF2": 6.9, "RPBE": 6.7, "ωB97M-V": 5.7}, "spread_in_decades": 1.3}, {"celsius": 1000, "log10_per_second": {"r²SCAN+rVV10": 7.3, "CCSD(T) on a cluster": 6.8, "HSE06-D3(BJ)": 7.1, "rev-vdW-DF2": 7.9, "RPBE": 7.7, "ωB97M-V": 6.9}, "spread_in_decades": 1.1}]}, {"of": "Backwards from intermediate 1 over the saddle. The molecule can desorb instead, so this doesn't rank gases by how readily they react.", "rates": [{"celsius": 400, "log10_per_second": {"r²SCAN+rVV10": 11.7, "CCSD(T) on a cluster": 10.8, "HSE06-D3(BJ)": 11.2, "rev-vdW-DF2": 11.2, "RPBE": null, "ωB97M-V": 10.6}, "spread_in_decades": 1.1}, {"celsius": 600, "log10_per_second": {"r²SCAN+rVV10": 11.8, "CCSD(T) on a cluster": 11.2, "HSE06-D3(BJ)": 11.4, "rev-vdW-DF2": null, "RPBE": null, "ωB97M-V": 11.0}}, {"celsius": 800, "log10_per_second": {"r²SCAN+rVV10": null, "CCSD(T) on a cluster": 11.4, "HSE06-D3(BJ)": 11.6, "rev-vdW-DF2": null, "RPBE": null, "ωB97M-V": 11.2}}, {"celsius": 1000, "log10_per_second": {"r²SCAN+rVV10": null, "CCSD(T) on a cluster": null, "HSE06-D3(BJ)": 11.7, "rev-vdW-DF2": null, "RPBE": null, "ωB97M-V": 11.4}}]}]}, "notes": ["Ge160–Ge161 and Ge160–H165 parted between intermediate 1 and the path's end, along a rough scan that rose by 0.08 eV at most and stayed below the highest saddle.", "Where two minima follow each other on the path, the saddle between them wasn't located. They can differ in conformation or in bonding."], "states": {"about": "All of these are r²SCAN+rVV10's, unless a key names another method. An atom's number is its place in the cell, and a bonded neighbour is any atom within about 1.3 times the sum of the covalent radii, which at a saddle can be a mere contact. Energies count from the surface before the step, with any arriving gas far away. An imaginary wavenumber is from DFT's curvature along a direction that the optimiser's model gave, so its size is a lower limit. Stiff vibrations are the harmonic ones above 1300 cm⁻¹, of the atoms around the reacting bonds alone. Bader's charges are left out where their basins were doubtful, and on a slab with covalent bonds between like atoms, where their signs can mislead. Löwdin's are on another scale, and are too positive by the electrons that their orbitals miss, as their mean shows. A slab's gap and edges are those of the whole thin slab at its k-points, surface states and underside included, so they aren't the material's own. Those points omit Γ, so they can overstate even the slab's gap, and serve only to compare states. Where a molecule has no bound empty level, its LUMO is a state of its box. The dipole is the whole cell's, and is positive where its positive end is on top.", "in_order": [{"state": "the surface before the step", "is": "a minimum", "energy_eV": 0.0, "lengths_Å": {"Ge161–H165": 3.27, "Ge160–Ge161": 2.4, "Ge160–H165": 1.53}, "stiff_vibrations_per_cm": [2093, 2107, 2127, 2142, 2146], "bonded_neighbours_Å": {"Ge160": "H165 1.53, H166 1.53, Ge161 2.40, Ge11 2.43", "Ge161": "H163 1.52, H164 1.52, H162 1.53, Ge160 2.40", "H165": "Ge160 1.53"}, "loewdin_charges_e": {"Ge160": 0.17, "Ge161": 0.28, "H165": -0.03, "mean of all atoms": 0.04}, "gap_eV": {"r²SCAN+rVV10": 1.99, "HSE06-D3(BJ)": 2.44}, "band_edges_from_the_vacuum_eV": {"r²SCAN+rVV10": {"highest_filled": -5.34, "lowest_empty": -3.36}, "HSE06-D3(BJ)": {"highest_filled": -5.59, "lowest_empty": -3.16}}, "dipole_e_Å": 0.24}, {"state": "the path's start", "is": "a minimum", "energy_eV": -0.03, "lengths_Å": {"Ge161–H165": 3.28, "Ge160–Ge161": 2.41, "Ge160–H165": 1.53}, "stiff_vibrations_per_cm": [2091, 2117, 2122, 2136, 2146], "bonded_neighbours_Å": {"Ge160": "H165 1.53, H166 1.53, Ge161 2.41, Ge11 2.43", "Ge161": "H164 1.52, H162 1.53, H163 1.53, Ge160 2.41", "H165": "Ge160 1.53"}, "loewdin_charges_e": {"Ge160": 0.17, "Ge161": 0.27, "H165": -0.02, "mean of all atoms": 0.04}, "gap_eV": {"r²SCAN+rVV10": 1.99, "HSE06-D3(BJ)": 2.44}, "dipole_e_Å": 0.24}, {"state": "the saddle", "is": "a saddle", "energy_eV": 1.47, "lengths_Å": {"Ge161–H165": 1.81, "Ge160–Ge161": 2.56, "Ge160–H165": 1.73}, "angles_deg": {"Ge160–Ge161–H165": 42, "Ge160–H165–Ge161": 93}, "imaginary_wavenumber_per_cm": 259, "stiff_vibrations_per_cm": [1488, 1973, 2105, 2123, 2179], "bonded_neighbours_Å": {"Ge160": "H166 1.56, H165 1.73, Ge11 2.47, Ge161 2.56", "Ge161": "H163 1.52, H162 1.53, H164 1.53, H165 1.81, Ge160 2.56", "H165": "Ge160 1.73, Ge161 1.81"}, "loewdin_charges_e": {"Ge160": -0.02, "Ge161": 0.43, "H165": 0.04, "mean of all atoms": 0.04}, "gap_eV": {"r²SCAN+rVV10": 1.98, "HSE06-D3(BJ)": 2.43}, "dipole_e_Å": 0.34}, {"state": "intermediate 1", "is": "a minimum", "energy_eV": 1.36, "lengths_Å": {"Ge161–H165": 1.59, "Ge160–Ge161": 2.95, "Ge160–H165": 1.93}, "stiff_vibrations_per_cm": [1784, 1903, 2149, 2191, 2208], "bonded_neighbours_Å": {"Ge160": "H166 1.58, H165 1.93, Ge11 2.47, Ge161 2.95", "Ge161": "H163 1.51, H162 1.51, H164 1.52, H165 1.59, Ge160 2.95", "H165": "Ge161 1.59, Ge160 1.93"}, "loewdin_charges_e": {"Ge160": 0.06, "Ge161": 0.47, "H165": -0.01, "mean of all atoms": 0.04}, "gap_eV": {"r²SCAN+rVV10": 1.97, "HSE06-D3(BJ)": 2.42}, "dipole_e_Å": 0.47}, {"state": "the path's end", "is": "a minimum", "energy_eV": 1.42, "lengths_Å": {"Ge161–H165": 1.53, "Ge160–Ge161": 3.77, "Ge160–H165": 2.83}, "stiff_vibrations_per_cm": [1892, 2115, 2155, 2166, 2172], "bonded_neighbours_Å": {"Ge160": "H166 1.58, Ge11 2.39, Si27 2.75", "Ge161": "H162 1.52, H164 1.52, H163 1.52, H165 1.53", "H165": "Ge161 1.53"}, "loewdin_charges_e": {"Ge160": 0.06, "Ge161": 0.38, "H165": -0.05, "mean of all atoms": 0.04}, "gap_eV": {"r²SCAN+rVV10": 1.8, "HSE06-D3(BJ)": 2.26}, "dipole_e_Å": 0.23, "other_bonds_since_the_reactants": "Si27–Ge160 formed"}, {"state": "the surface after the step", "is": "a minimum", "stiff_vibrations_per_cm": [1888], "bonded_neighbours_Å": {"Ge160": "H166 1.58, Ge11 2.39, Si27 2.69"}, "loewdin_charges_e": {"Ge160": 0.05, "mean of all atoms": 0.04}, "gap_eV": {"r²SCAN+rVV10": 1.79, "HSE06-D3(BJ)": 2.24}, "band_edges_from_the_vacuum_eV": {"r²SCAN+rVV10": {"highest_filled": -5.36, "lowest_empty": -3.57}, "HSE06-D3(BJ)": {"highest_filled": -5.59, "lowest_empty": -3.34}}, "dipole_e_Å": 0.18, "other_bonds_since_the_reactants": "Si27–Ge160 formed"}, {"state": "the leaving gas", "is": "a molecule of GeH₄", "lengths_Å": {"Ge161–H165": 1.52}, "stiff_vibrations_per_cm": [2164, 2174, 2175, 2176], "bonded_neighbours_Å": {"Ge161": "H163 1.52, H162 1.52, H165 1.52, H164 1.52", "H165": "Ge161 1.52"}, "loewdin_charges_e": {"Ge161": 0.39, "H165": -0.04, "mean of all atoms": 0.04}, "homo_lumo_gap_eV": {"r²SCAN+rVV10": 8.5, "HSE06-D3(BJ)": 8.66}}]}, "structures": {"about": "Positions in Å of the reacting groups and the atoms that hold them, with the vacuum along +z. The slab is periodic in its plane, so two bonded atoms may be printed a cell apart. The minima and saddles are r²SCAN+rVV10's.", "the path's start": "Ge11 8.35 7.70 15.05; Si27 7.80 9.63 13.75; Ge160 7.34 7.89 17.25; Ge161 6.04 5.95 17.79; H162 4.82 6.31 18.63; H163 5.57 5.31 16.49; H164 6.88 4.93 18.55; H165 8.42 8.15 18.31; H166 6.43 9.12 17.22", "the saddle": "Ge11 8.35 7.70 15.07; Si27 7.81 9.62 13.74; Ge160 7.18 8.03 17.22; Ge161 6.00 5.83 17.80; H162 4.86 6.37 18.66; H163 5.52 5.43 16.41; H164 6.64 4.66 18.53; H165 7.67 6.38 17.40; H166 8.34 8.22 18.24", "the path's end": "Ge11 8.42 7.55 15.14; Si27 7.75 9.63 13.84; Ge160 6.89 8.93 16.36; Ge161 5.61 5.80 18.03; H162 4.15 5.83 18.47; H163 5.68 5.65 16.52; H164 6.33 4.64 18.69; H165 6.29 7.10 18.44; H166 8.09 9.56 17.18"}, "run_times": ["relaxations with the learned potential PET-MAD and D3(BJ) (166 atoms): 28 s on 8 vCPUs (AMD EPYC).", "search for the step's paths with the learned potential PET-MAD and D3(BJ) (166 atoms): 3,458 s on 16 vCPUs (AMD EPYC).", "r²SCAN+rVV10 relaxation in our DFT code, with the learned potential PET-MAD choosing the steps, 2 runs (161 to 166 atoms): 56 to 81 s each on 16 vCPUs (AMD EPYC, Intel Xeon).", "r²SCAN+rVV10 single point in our DFT code, with a search for lower electronic states, 7 runs (161 to 166 atoms): 102 to 728 s each on 16 vCPUs (AMD EPYC, Intel Xeon).", "r²SCAN+rVV10 search for saddles and their ends in our DFT code, with the learned potential PET-MAD choosing the steps (166 atoms): 1,537 s on 16 vCPUs (AMD EPYC).", "r²SCAN+rVV10 relaxation of a molecule in our DFT code, with the learned potential PET-MAD choosing the steps (5 atoms): 29 s on 8 vCPUs (AMD EPYC).", "r²SCAN+rVV10 single point of a molecule in our DFT code, with a search for lower electronic states (5 atoms): 45 s on 8 vCPUs (AMD EPYC).", "rev-vdW-DF2 single point of a molecule in our DFT code, with a search for lower electronic states (5 atoms): 16 s on 8 vCPUs (AMD EPYC).", "RPBE single point of a molecule in our DFT code, with a search for lower electronic states (5 atoms): 11 s on 8 vCPUs (AMD EPYC).", "HSE06-D3(BJ) single point of a molecule in our DFT code, with a search for lower electronic states (5 atoms): 19 s on 8 vCPUs (AMD EPYC).", "ωB97M-V single point of a molecule in our DFT code, with a search for lower electronic states (5 atoms): 54 s on 8 vCPUs (AMD EPYC).", "rev-vdW-DF2 single point in our DFT code, with a search for lower electronic states, 2 runs (166 atoms): 85 to 92 s each on 16 vCPUs (AMD EPYC).", "RPBE single point in our DFT code, with a search for lower electronic states, 2 runs (166 atoms): 56 to 90 s each on 16 vCPUs (AMD EPYC).", "HSE06-D3(BJ) single point in our DFT code, with a search for lower electronic states, 2 runs (166 atoms): 21 to 22 s each on one H200.", "ωB97M-V single point in our DFT code, with a search for lower electronic states, 2 runs (166 atoms): 71 to 75 s each on one H200.", "rev-vdW-DF2 single points on 4 structures in our DFT code, with a search for lower electronic states (166 atoms): 338 s on 16 vCPUs (AMD EPYC).", "RPBE single points on 4 structures in our DFT code, with a search for lower electronic states (166 atoms): 576 s on 16 vCPUs (Intel Xeon).", "HSE06-D3(BJ) single points on 4 structures in our DFT code, with a search for lower electronic states (166 atoms): 81 s on one H200.", "ωB97M-V single points on 4 structures in our DFT code, with a search for lower electronic states (166 atoms): 280 s on one H200.", "r²SCAN+rVV10 force constants by finite differences in our DFT code, 6 runs (161 to 166 atoms): 230 to 1,180 s each on 16 vCPUs (AMD EPYC, Intel Xeon).", "r²SCAN+rVV10 force constants by finite differences in our DFT code (5 atoms): 88 s on 8 vCPUs (AMD EPYC).", "single points of a molecule or a capped cluster in HSE06-D3(BJ), ωB97M-V, r²SCAN+rVV10, in a triple-zeta basis, in our DFT code, 7 runs (5 to 23 atoms): 5 to 31 s each on 8 vCPUs (AMD EPYC, Intel Xeon).", "CCSD(T) of a molecule or a capped cluster in a triple-zeta basis, with MP2 in a quadruple-zeta one, in our DFT code, 5 runs (23 atoms): 52 to 127 s each on 32 vCPUs (AMD EPYC, Intel Xeon).", "CCSD(T) of a molecule or a capped cluster in a triple-zeta basis, with MP2 in a quadruple-zeta one, in our DFT code (18 atoms): 65 s on 16 vCPUs (AMD EPYC).", "CCSD(T) of a molecule or a capped cluster in a triple-zeta basis, with MP2 in a quadruple-zeta one, in our DFT code (5 atoms): 5 s on 8 vCPUs (AMD EPYC)."]}